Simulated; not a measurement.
{"series": "β-Hydride elimination from NEt2 in M(NEt2)(OMe)3, in the gas", "what_changes": "the central atom, M", "about": "These values are gathered from the members' own records, and the series may have further members that aren't given here. A pair of members is compared in the methods that have both. The methods disagree on it if two put it in opposite orders, each by more than any stated margin, and it's otherwise too close to tell if one is within that margin. Signs are counted likewise. A percentage is null where the mean size is within the margin. Agreement between methods doesn't show that they're right.", "quantities": [{"quantity": "the reaction's enthalpy at 298 K, in kJ/mol", "methods_and_checks": ["Single points, in Gaussian bases, on PBE0-D3(BJ) structures, with shared vibrational and spin–orbit terms. CCSD(T) is in a triple-zeta basis, with MP2's correction to quadruple zeta. A member may never have been made. The check that follows covers only the members that are marked as within it. On 16 measured enthalpies of reductive elimination (of H2, CH4, SiH4 or a halogen, mostly from groups 13 and 14), ωB97M-V is off by a mean of 11 kJ/mol (3.7%), and passes the marks that were set beforehand."], "members": [{"member": "Ti(NEt2)(OMe)3", "ωB97M-V": 158.5, "PBE0-D3(BJ)": 174.4, "r²SCAN-D4": 173.4, "ωB97M(2)": 167.7, "CCSD(T)": 171.8}, {"member": "Zr(NEt2)(OMe)3", "ωB97M-V": 166.0, "PBE0-D3(BJ)": 176.5, "r²SCAN-D4": 172.1, "ωB97M(2)": 169.7, "CCSD(T)": 171.4}, {"member": "Hf(NEt2)(OMe)3", "ωB97M-V": 162.2, "PBE0-D3(BJ)": 171.0, "r²SCAN-D4": 166.6, "ωB97M(2)": 167.1, "CCSD(T)": 168.8}, {"member": "Si(NEt2)(OMe)3", "ωB97M-V": 149.3, "PBE0-D3(BJ)": 152.8, "r²SCAN-D4": 145.1, "ωB97M(2)": 145.7, "CCSD(T)": 145.7}], "agreement": {"margin": 4.0, "all methods": {"on_each_member's_sign": {"agree": 4, "disagree": 0}, "on_each_pair's_order": {"agree": 3, "disagree": 0, "too_close_to_tell": 3}}, "PBE0-D3(BJ) against ωB97M-V": {"on_each_member's_sign": {"agree": 4, "disagree": 0}, "on_each_pair's_order": {"agree": 3, "disagree": 0, "too_close_to_tell": 3}, "mean_difference": 9.68, "mean_absolute_difference_as_percent_of_the_mean_size": 6.1, "mean_absolute_difference_in_changes_between_members_as_percent_of_their_mean_size": 72.3}, "r²SCAN-D4 against ωB97M-V": {"on_each_member's_sign": {"agree": 4, "disagree": 0}, "on_each_pair's_order": {"agree": 3, "disagree": 0, "too_close_to_tell": 3}, "mean_difference": 5.3, "mean_absolute_difference_as_percent_of_the_mean_size": 4.7, "mean_absolute_difference_in_changes_between_members_as_percent_of_their_mean_size": 109.7}, "ωB97M(2) against ωB97M-V": {"on_each_member's_sign": {"agree": 4, "disagree": 0}, "on_each_pair's_order": {"agree": 3, "disagree": 0, "too_close_to_tell": 3}, "mean_difference": 3.55, "mean_absolute_difference_as_percent_of_the_mean_size": 3.4, "mean_absolute_difference_in_changes_between_members_as_percent_of_their_mean_size": 73.6}, "CCSD(T) against ωB97M-V": {"on_each_member's_sign": {"agree": 4, "disagree": 0}, "on_each_pair's_order": {"agree": 3, "disagree": 0, "too_close_to_tell": 3}, "mean_difference": 5.43, "mean_absolute_difference_as_percent_of_the_mean_size": 4.5, "mean_absolute_difference_in_changes_between_members_as_percent_of_their_mean_size": 96.5}}}, {"quantity": "the saddle point's enthalpy over the separate reactants at 298 K, in kJ/mol", "methods_and_checks": ["Single points, in Gaussian bases, on PBE0-D3(BJ) structures, with shared vibrational and spin–orbit terms. CCSD(T) is in a triple-zeta basis, with MP2's correction to quadruple zeta. A member may never have been made. The check that follows covers only the members that are marked as within it. A check on 9 measured activation energies (of β-hydride elimination from alkyls of B, Al and Ga, and of the decay of SiH4, Si2H6 and GeH4) missed its marks, as only 5 gave a saddle in PBE0. With ωB97M-V added for such saddles, 9 of the same cases give one, and ωB97M-V is off by a mean of 10 kJ/mol (6.3%), and most on Si2H6, whose saddle lies under its products. Its changes between like molecules are 83% off, and too few are clear for a verdict."], "members": [{"member": "Ti(NEt2)(OMe)3", "ωB97M-V": 167.7, "PBE0-D3(BJ)": 178.3, "r²SCAN-D4": 169.3, "ωB97M(2)": 172.5, "CCSD(T)": 173.0}, {"member": "Zr(NEt2)(OMe)3", "note": "In enthalpy the saddle lies below the separate products, so parting those takes more than this barrier.", "ωB97M-V": 151.0, "PBE0-D3(BJ)": 158.3, "r²SCAN-D4": 146.3, "ωB97M(2)": 155.3, "CCSD(T)": 155.4}, {"member": "Hf(NEt2)(OMe)3", "note": "In enthalpy the saddle lies below the separate products, so parting those takes more than this barrier.", "ωB97M-V": 159.7, "PBE0-D3(BJ)": 161.4, "r²SCAN-D4": 149.5, "ωB97M(2)": 162.0, "CCSD(T)": 164.4}, {"member": "Si(NEt2)(OMe)3", "ωB97M-V": 300.9, "PBE0-D3(BJ)": 294.6, "r²SCAN-D4": 282.2, "ωB97M(2)": 303.5, "CCSD(T)": 306.6}], "agreement": {"margin": 4.0, "all methods": {"on_each_member's_sign": {"agree": 4, "disagree": 0}, "on_each_pair's_order": {"agree": 5, "disagree": 0, "too_close_to_tell": 1}}, "PBE0-D3(BJ) against ωB97M-V": {"on_each_member's_sign": {"agree": 4, "disagree": 0}, "on_each_pair's_order": {"agree": 5, "disagree": 0, "too_close_to_tell": 1}, "mean_difference": 3.33, "mean_absolute_difference_as_percent_of_the_mean_size": 3.3, "mean_absolute_difference_in_changes_between_members_as_percent_of_their_mean_size": 12.3}, "r²SCAN-D4 against ωB97M-V": {"on_each_member's_sign": {"agree": 4, "disagree": 0}, "on_each_pair's_order": {"agree": 5, "disagree": 0, "too_close_to_tell": 1}, "mean_difference": -8.0, "mean_absolute_difference_as_percent_of_the_mean_size": 4.5, "mean_absolute_difference_in_changes_between_members_as_percent_of_their_mean_size": 14.5}, "ωB97M(2) against ωB97M-V": {"on_each_member's_sign": {"agree": 4, "disagree": 0}, "on_each_pair's_order": {"agree": 6, "disagree": 0}, "mean_difference": 3.5, "mean_absolute_difference_as_percent_of_the_mean_size": 1.8, "mean_absolute_difference_in_changes_between_members_as_percent_of_their_mean_size": 2.0}, "CCSD(T) against ωB97M-V": {"on_each_member's_sign": {"agree": 4, "disagree": 0}, "on_each_pair's_order": {"agree": 6, "disagree": 0}, "mean_difference": 5.03, "mean_absolute_difference_as_percent_of_the_mean_size": 2.6, "mean_absolute_difference_in_changes_between_members_as_percent_of_their_mean_size": 1.0}}}]}